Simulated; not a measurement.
{"formula": "NaAg2PuCl6", "space_group": "R-3", "property": "relaxed structure and formation energy", "method": {"name": "r²SCAN+U (U = 1 eV on Pu)", "program": "dft", "known_error": "On 18 oxides and halides of Np and Pu in our tests, each left out of the fit of its elements' energies, it missed measured formation enthalpies by 0.04 eV per atom on average, but, partly against estimated enthalpies, it put some halides 0.05 to 0.27 too low."}, "notes": ["A learned potential took the relaxation's first steps, and DFT finished it. No distortion of lower symmetry was looked for, except any that an order of spins or orbitals brings, so the crystal may be unstable against one.", "The values with spin–orbit coupling rest on a further run, with no atom moved and the spins started along c. All the others leave it out.", "The hull is built from a list of measured and predicted phases of these elements, in the same method. Most of those were relaxed by a learned potential and then loosely by DFT, which in a few left the potential's cell as it was.", "The energies of the metals with a U, and of O₂, F₂ and Cl₂, each have a shift that is fitted to measured formation enthalpies.", "The density takes Pu's mass number as 244.", "The formation energy is relative to bcc Na, fcc Ag, Pu's fitted energy and Cl₂'s fitted energy.", "Our list of phases has no other structure of this formula, so none was compared.", "The moments on plutonium are the spins alone, without the orbital moment, which opposes the spin and is usually as large or larger. The real moments on plutonium, and their order, may be quite different, or they may vanish. With five 5f electrons plutonium's real moment is about 1 μB at most, and with six it is zero, so a larger spin here doesn't mean a larger real moment.", "Plutonium has no stable isotope, so this crystal is radioactive.", "The formation energy isn't corrected for spin–orbit coupling.", "In our tests on NpO₂ and PuO₂, the gap in r²SCAN+U was 0.9 to 1.4 eV too narrow (against the measured gaps in McCleskey et al., J. Appl. Phys. 113, 013515, 2013).", "With spin–orbit coupling a gap in r²SCAN+U is usually too narrow, so it needn't be nearer the real one than the gap without.", "r²SCAN+U can choose the wrong magnetic order, or give one to a crystal that really has none."], "caution": "Some of these results are doubtful; see the notes after them.", "values": {"formation_energy_eV_per_atom": -1.63, "energy_above_hull_meV_per_atom": 24, "band_gap_eV": 1.93, "gap_is_direct": true, "least_direct_gap_eV": 1.93, "density_g_per_cm3": 4.34, "volume_Å3_per_atom": 26.63, "magnetic_order": "ferromagnetic", "kind_of_order_is_decided_in_this_method": false, "net_moment_μB_per_formula_unit": 5.0, "band_gap_with_spin_orbit_eV": 1.79, "dimensions_of_bonding": 3, "is_polar": false, "nearest_neighbours_Å": {"Ag–Cl": 2.66, "Pu–Cl": 2.74, "Na–Cl": 2.79}, "neighbours": {"Na": "6 Cl at 2.79 Å [NaCl₆ octahedron]", "Ag": "6 Cl (3 at 2.66 and 3 at 2.92 Å) [AgCl₆ octahedron, angles 79 to 104°]", "Pu": "6 Cl at 2.74 Å [PuCl₆ octahedron, angles 86 to 94°]", "Cl": "2 Ag at 2.66 and 2.92 Å, 1 Pu at 2.74 Å and 1 Na at 2.79 Å"}, "shortest_distances_of_other_pairs_Å": {"Ag–Pu": 3.66}, "lowest_mixture_of_other_formulas": [{"formula": "AgCl", "space_group": "Fm-3m", "share_of_atoms": 0.4, "formation_energy_eV_per_atom": -0.63, "structure_is_from": "the Materials Project"}, {"formula": "PuCl3", "space_group": "P6_3/m", "share_of_atoms": 0.4, "formation_energy_eV_per_atom": -2.461, "structure_is_from": "the Materials Project"}, {"formula": "NaCl", "space_group": "Fm-3m", "share_of_atoms": 0.2, "formation_energy_eV_per_atom": -2.086, "structure_is_from": "the Materials Project"}], "energy_above_that_mixture_meV_per_atom": 24}, "structure": {"cell": {"a": 6.908, "c": 19.331}, "sites": [["Na", "3a", 0, 0, 0], ["Ag", "6c", 0, 0, 0.3106], ["Pu", "3b", 0, 0, 0.5], ["Cl", "18f", 0.0099, 0.317, 0.5874]], "relaxed_in": "r²SCAN+U (U = 1 eV on Pu)", "before_relaxation": {"source": "a calculated one from the Alexandria database", "space_group": "R-3", "cell": {"a": 7.01, "c": 19.267}, "sites": [["Na", "3a", 0, 0, 0], ["Ag", "6c", 0, 0, 0.3075], ["Pu", "3b", 0, 0, 0.5], ["Cl", "18f", 0.0082, 0.3123, 0.587]]}}, "notes_on_the_results": {"notes": ["The lowest orders that were compared lie within 1 meV per magnetic atom of each other, so in this method the crystal would order only below about 10 K, if at all, unless other pairs of spins couple more strongly.", "Through its 6 Cl, Na shares edges with 6 Ag, and corners with 6 Pu. Through its 6 Cl, Ag shares a face with 1 Pu, edges with 3 Na and 3 Ag, and corners with 3 Pu. Through its 6 Cl, Pu shares faces with 2 Ag, and corners with 6 Na and 6 Ag.", "The magnetic order is undecided, since the lowest states are too close to rank with confidence.", "An order of the f orbitals strains the crystal by up to 0.4%, which is averaged out in the structure that is given.", "Occupations of the f shells' natural orbitals, out of 1 for each spin, with U = 1 eV on Pu: Pu, majority 1.00, 0.99 × 4, 0.07 × 2 and minority 0.04 × 2, 0.03, 0.02 × 2, 0.01, 0.00. These 5f orbitals are found without spin–orbit coupling, which would mix them, so the real states are combinations of them.", "The electrons with a U may settle in several states, and this is the lowest that a search found in this cell. The orbitals with a U have less symmetry than the starting structure, and the atoms were free to follow.", "The band gap is direct, at the zone-boundary point k = (0.5, 0, 0.5). Both edges of the gap belong to the majority spin. Here k is in the reciprocal axes of the conventional cell."]}, "run_times": {"relaxation_and_ground_state": ["The learned potential PET-OMat, first guess at the structure, which DFT may not use (10 atoms): 14 s on 4 vCPUs (Intel Xeon).", "r²SCAN+U single point, 13 runs (10 atoms, spin-polarised): from 29 s (3×3×3 k-mesh, light settings) to 8.1 min (48 k-points) on 4 vCPUs (Intel Xeon), summing to 18 min.", "r²SCAN+U single point, 8 runs (20 atoms, spin-polarised): from 9 s (18 k-points, light settings) to 4.4 min (90 k-points) on 16 vCPUs, summing to 6.5 min.", "r²SCAN+U search for the lowest filling of the orbitals, 3 runs (10 atoms, spin-polarised, light settings): from 44 s to 2.9 min (both of those: 12 k-points) on 4 vCPUs (Intel Xeon), summing to 6.5 min.", "r²SCAN+U relaxation, 5 runs (10 atoms, spin-polarised): from 95 s (48 k-points, 4 steps) to 4.6 min (48 k-points, 11 steps) on 16 vCPUs (Intel Xeon), summing to 17 min.", "r²SCAN+U single point with band energies, 2 runs (10 atoms, 180 k-points, spin-polarised): 49 s (bands at 7 k-points) and 87 s (bands at 113 k-points) on 16 vCPUs (Intel Xeon).", "r²SCAN+U single point with band energies (10 atoms, 3×3×3 k-mesh, bands at 19 k-points, spin-polarised): 96 s on 4 vCPUs (Intel Xeon).", "r²SCAN+U+SOC single point with band energies, 2 runs (10 atoms, 3×3×3 k-mesh): 68 s (bands at 19 k-points) and 4.2 min (with a search for the band edges over many further k-points) on 16 vCPUs (Intel Xeon).", "Together these used 10 vCPU-hours."]}}